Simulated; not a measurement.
{"formula": "KScS2", "space_group": "R-3m", "property": "electric field gradients and quadrupole couplings", "method": {"name": "r²SCAN", "program": "dft", "known_error": "In our tests on 74 crystals, 83 quadrupole couplings of various elements lay typically 10% from the measured ones, and within 25% four times in five, though small ones can be far off."}, "notes": ["The gradients are for atoms at rest. Vzz is the tensor's principal value of largest size. A coupling is the size of eQVzz/h, for the isotope's tabulated quadrupole moment Q (Stone, IAEA, INDC(NDS)-0833, 2021).", "The remaining notes are on the crystal's structure and ground state.", "The gap in r²SCAN is typically 20 to 30% too narrow, by our tests."], "values": {"sites": {"K": {"Vzz_1e21_V_per_m2": -2.71, "asymmetry": 0.0, "isotope": "39K", "quadrupole_coupling_size_MHz": 3.94, "highest_NQR_line_MHz": 1.97}, "Sc": {"Vzz_1e21_V_per_m2": 0.56, "asymmetry": 0.0, "Vzz_axis": "along c", "isotope": "45Sc", "quadrupole_coupling_size_MHz": 2.98, "highest_NQR_line_MHz": 0.638}, "S": {"Vzz_1e21_V_per_m2": -0.45, "asymmetry": 0.0, "isotope": "33S", "quadrupole_coupling_size_MHz": 0.748, "highest_NQR_line_MHz": 0.374}}}, "structure": {"cell": {"a": 3.827, "c": 21.758}, "sites": [["K", "3a", 0, 0, 0], ["Sc", "3b", 0, 0, 0.5], ["S", "6c", 0, 0, 0.231]], "relaxed_in": "r²SCAN", "starting_structure": "a measured one from the Crystallography Open Database"}, "ground_state": {"method": "r²SCAN", "program": "dft", "energy_above_hull_meV_per_atom": 0, "magnetic_order": "none"}, "run_times": {"this_property": ["r²SCAN single point with electric field gradients (4 atoms, 400 k-points): 5 s on 4 vCPUs (AMD EPYC)."]}}